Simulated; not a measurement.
{"film": "amorphous In–Hf oxide (In:Hf = 5:1)", "defect": "a proton", "series": "Protons in whole cells of amorphous oxides, from film to film", "method": "Plane-wave PAW DFT in our DFT code, at the one k-point (¼, ¼, ¼) and at the film's own fixed lattice. r²SCAN found the structures, with the middle of a smooth cutoff at 330 eV in the searches and then at 540 eV. HSE06, DD-PBE0 and HISS are single points at those structures, at 510 eV. DD-PBE0 has 1/ε∞ = 0.243 of exact exchange, by the film's calculated ε∞, and HISS is a double range-separated hybrid. An even number of electrons was relaxed without spin, and then tested for a lower magnetic state in r²SCAN, but not in the hybrids. \"HSE06, relaxed\" has each structure converged again in HSE06. The search alone was at the k-point (½, ½, ½). A site is named by the metals about its O in the perfect film. The proton was relaxed from three starts on every O, and from more on the lower ones, with no anneal of the film. The hydride was relaxed in holes throughout the cell, and again about the lowest. A minimum or a hop wasn't kept if its atoms that move over 0.5 Å are 20 or more, and form a chain across the cell, and so join their own images. A glass can relax for good when it's disturbed. So at low or limiting minima the defect was undone and the film relaxed, and any gain of over 0.05 eV was added back there, and at each minimum that is nearer to that film than to the first. That test can miss a gain, so a low site may still owe some of its depth to one. It can also find a gain that a form hadn't taken, which puts that form too high. At −1, H was also searched throughout the cell as a hydroxyl beside two electrons that metals trap, mostly by drawing two metals together as the O between them made way, or by making room for a lone pair on any Sn, Sb or Ge. That search was at (¼, ¼, ¼), and passed over any form whose undoing left the glass itself lower. Each such form has its own correction for images. It had no hops, so how fast it arises is unknown. Hops between those minima were then tried in rounds, the likeliest to carry the flow first, by nudged elastic bands or from guessed saddles, and each saddle was converged and relaxed down both sides. It gets the lesser of their gains, and lies no lower than either. A converged elastic band also joins its own ends, at its top, and a low one that failed to was run longer, with twice the images. A band can step over a narrow saddle or a gain, or pass through a minimum or a hop that spans the cell, and so may join its ends too low. The search paired only minima whose O lie within 3.5 Å in the perfect film, and tried at most two hops between two O. But the film can shift two O together, so a last stage also allowed pairs whose O lie further apart, and any hop that was guessed to be low. It tried those that were likely to lower the way across, in up to six rounds. The long-range barrier is the top of the lowest way that was found from a site to its own periodic image, over the cell's lowest site, without the zero-point energy. The diffusivity D is that of one defect in equilibrium on the whole periodic network, as the mean of three axes. The search aims at the lowest way in any direction, so D is often that of one channel, which repeats from cell to cell. Rates are from harmonic transition-state theory with quantum modes and no thermal expansion, times Skodje and Truhlar's tunnelling factor for a parabolic barrier. A prefactor is one saddle's rate divided by exp(−barrier/kT), so it includes the zero-point energy, which the barrier leaves out. Every method's rate has r²SCAN's prefactor, in which any other mode within 15 cm⁻¹ of zero counts as 15. The modes are the whole cell's, at the search's settings. A site's share of the time includes its vibrations' free energy, and a rate from the lowest site counts only for that site's share. Only the sites and saddles that matter most were converged at 540 eV, and have their own hybrids and modes. The rest keep the search's energies, moved as those moved on average, though a hybrid can reorder them by a few tenths of an eV. A step's free energy is never taken as lower than that of either end. Where unconverged minima more than halved D in that way, the weightiest were converged too. A missed hop would make D too low, and a missed deeper site too high. A real film also has rarer and deeper sites than one cell, and other defects that trap, so fewer defects should move more slowly there. A formation energy has the Fermi level at the same method's conduction edge, with the atoms at rest, counts O from ½O₂ and H from ½H₂, and has Kumagai and Oba's correction for a charge's images, as the mean over the cell's converged structures at that charge. The level is the Fermi level at which the lowest forms that were found at the two charges tie, wherever they lie in the cell. It's counted from that edge, so one in the gap is negative. D at the edge is for the Fermi level at the conduction edge, if the proton freely becomes the cell's lowest hydride or, where that was searched, its lowest hydroxyl beside two trapped electrons, which are assumed not to move. It counts H's own three modes in each. A hydride can in fact hop, which may raise it by several decades where the (+1/−1) level is in the gap, while a lower form at −1 would lower it. A metal counts as bonded to O and to H within 2.65 and 2.45 Å for In and 2.75 and 2.45 Å for Hf. A bond to O is broken or made if it passes that by 0.15 Å on both sides.", "film's_making": "The film is modelled by 6 cubic and periodic cells of 155 atoms, with no surface and no hydrogen of their own. They're fully oxidised (In at +3, Hf at +4), so no cation dopes them, and they have no carriers. A learned potential cooled each from a melt, at 30 K/ps from 1,900 to 700 K, at no pressure. Its cations began mixed at random, and cells so small can't show whether they would separate. 5 more of this film's cells were dropped for beginning to crystallise. r²SCAN relaxed the cells to zero pressure, though a cube keeps a shear stress, mostly of 1 to 2 GPa, and aged them: it put a vacancy (neutral, and +2) or a proton at each O, or a hydride beside each metal atom, relaxed, undid that and relaxed again, and kept forms that were over 0.04 eV lower with no O–O or metal–metal bond. A wider search can still find lower ones. A sputtered or ALD film isn't made so, and its structure may differ.", "known_errors": "The following tests are of the same methods in amorphous In–Ga–Zn oxides, and not in this film. In six cells of different compositions, r²SCAN's search went on with more starts at every O and about 70% more hops, but within its limits on which minima it pairs. That moved the barrier by at most 0.04 eV (3%), and D at 300 °C by at most 0.4 of a decade. An anneal by a learned potential, of 32 ps at up to 900 K, then led to a deeper site in two, by 0.12 and 0.18 eV (9 and 15% of the barrier, and about a decade in D), or in all six, by up to 0.5, if changes that span the cell count. In 14 cells the lowest site and the two weightiest saddles were converged again in a cell eight times as large, in r²SCAN at the lower cutoff and with no new search. The heights of 27 saddles moved by 0.12 eV (root mean square; 9% of the mean barrier), and by up to 0.3, while 1 didn't converge. None of those cells was of lowered density. Some of a site's depth in a hybrid may be a gain of the film's that r²SCAN lacks. The remaining tests were of single hops in such films. At the full cutoff and with opposite finite differences, 12 hops' r²SCAN prefactors moved by 0.08 of a decade (root mean square; 20%), but the harmonic approximation itself wasn't tested. At the same structures, 31 r²SCAN barriers differed in VASP by 0.05 eV (root mean square; 6%). Against the RPA at the same structures, 36 barriers of defects with H were on average 12% lower in r²SCAN, and 7 to 8% in HSE06 and DD-PBE0, while HISS's scattered by 12%. For 24 of bare vacancies, the root mean square difference was 5% in HSE06 and DD-PBE0, 10% in r²SCAN and 14% in HISS.", "lab_check": "Nothing that this method gives for defects in this film has been checked against measurements. Against six measured amorphous oxides with Sn or Mg, HSE06's gaps were on average 31% too narrow, and HISS's and DD-PBE0's 12 and 15% off (root mean squares). What follows is of the same method in oxides of In, Ga and Zn alone. For H⁺ in crystalline In₂O₃, HSE06's diffusivity at 450 °C was 6 times the measured one, within our bar of 30 times, but its activation energy was 44% (0.21 eV) too high, which misses our bar of 25%. In amorphous InGaZnO₄, HSE06's diffusivity (a geometric mean of eight cells) was off from four measured ones by a factor of 12 (from the logarithms' root mean square), within the bar of 30, being about 12 times too low at 100 °C and 19 times too high at 400. Its activation energy was 54% (0.44 eV) over the slope through those four, which misses the bar of 25%, and the other methods' were 46 to 68% over. The search was widened after the first comparison, in which HSE06 had a factor of 14 and 61%. The four are from one study, by way of a later paper's figure, of films rich in H whose ratio we took to be 1:1:1, and don't lie on one line: deuterium's slope up to 200 °C is 0.89 eV, and H's from 300 °C is 1.29. In crystalline ZnO, where we set no bar as measured slopes disagree, HSE06's diffusivity at 300 °C was about 85 times two measured ones, which traps may lower. Models of films' anneals and transistors' drift that were built on like calculations have missed their tests against measurements.", "cell": {"name": "cell 1", "atoms": "In50 Hf10 O95", "side_Å": 12.64, "film's_density_g/cm³": 7.47, "defects_per_cm³": "5e+20"}, "search": "426 relaxations and 360 tried hops gave 263 minima and 297 saddles that were kept. Of those, 1 sites and 7 tops were converged at 540 eV and kept, which in r²SCAN at 300 °C have 100% of the defect's time and 88% of the resistance. The main ones are given.", "lowest_sites": [{"site": "O 124 (In3)", "hydrogen": [{"nearest_O_Å": 1.005, "next_O_Å": 1.57, "between_those_O_Å": 2.56, "nearest_O's_metals": "In at 2.15 Å (6 O), In at 2.22 Å (5 O), In at 2.31 Å (6 O)", "Bader_charge_e": 0.63}], "film's_change": {"furthest_move": "O by 0.24 Å"}, "share_of_the_defect's_time_in_r²SCAN": {"100 °C": "100%", "400 °C": "100%"}}], "lowest_way_across_in_r²SCAN": {"steps": 22, "sites": "O 95 (In2Hf), O 150 (In4), O 124 (In3), O 120 (In2Hf), O 151 (In3), O 141 (In2Hf), O 76 (In3), O 68 (In4), O 137 (InHf2), O 103 (InHf2), O 79 (In4), O 144 (In3), O 95 (In2Hf)"}, "limiting_steps": [{"step": "the proton moves to another O", "top": "a saddle", "sites": ["In3", "In2Hf"], "H_moves_Å": 2.84, "film's_change": {"furthest_move": "In by 0.23 Å", "bonds_broken": "1 In–O"}, "hydrogen": [{"nearest_O_Å": 1.216, "next_O_Å": 1.29, "between_those_O_Å": 2.45, "nearest_O's_metals": "In at 2.16 Å (6 O), Hf at 2.21 Å (6 O), In at 2.26 Å (6 O)", "Bader_charge_e": 0.6}], "atoms_within_3.5_Å_of_the_moving_H_xyz": "H 0.00 0.00 0.00; O 0.97 -0.23 0.70; O -0.63 0.19 -1.11; In 1.54 -0.31 -1.48; O -0.70 2.19 0.78; In 0.40 1.13 2.28; In -1.68 -1.56 -1.48; O 0.69 -2.21 -1.85; O 0.12 -2.59 1.51; O 1.84 1.76 -1.67; In 0.97 3.03 -0.26; Hf 1.95 -1.65 2.10; O -2.66 -2.03 0.44; O -1.06 -0.12 3.23", "imaginary_wavenumber_cm⁻¹": 1241, "over_the_lowest_site_eV": {"r²SCAN": 1.4, "HSE06": 1.44, "DD-PBE0": 1.44, "HISS": 1.55, "HSE06, relaxed": 1.45}, "prefactor_from_r²SCAN's_lowest_site_THz": {"100 °C": 650.0, "200 °C": 200.0, "300 °C": 100.0, "400 °C": 69.0}, "share_of_the_network's_resistance_in_r²SCAN": {"100 °C": "66%", "400 °C": "60%"}, "sets_the_barrier_in": ["HSE06", "DD-PBE0", "HISS"]}, {"step": "the proton turns on its O", "top": "a saddle", "sites": ["In3Hf"], "H_moves_Å": 2.43, "film's_change": {"furthest_move": "O by 0.85 Å", "move_over_0.5_Å": "3 O and 1 In", "bonds_broken": "2 In–O", "bonds_made": "1 In–O"}, "hydrogen": [{"nearest_O_Å": 0.966, "next_O_Å": 2.01, "between_those_O_Å": 2.66, "nearest_O's_metals": "In at 2.21 Å (5 O), In at 2.24 Å (6 O), Hf at 2.42 Å (7 O)", "Bader_charge_e": 0.55}], "atoms_within_3.5_Å_of_the_moving_H_xyz": "H 0.00 0.00 0.00; O 0.35 0.23 0.87; O -0.28 -1.90 -0.59; In 1.39 -1.02 -1.53; In -1.67 0.80 1.55; O -2.29 0.80 -0.46; In 0.58 -1.55 2.21; O 0.77 0.56 -2.65; O 1.64 2.43 -0.01; O 2.96 -0.25 -0.31; In -2.38 -1.42 -1.16; Hf 2.55 1.14 1.32; In -1.43 1.33 -2.45; O -1.29 -0.70 2.98; O 1.82 0.09 2.84", "imaginary_wavenumber_cm⁻¹": 262, "over_the_lowest_site_eV": {"r²SCAN": 1.27, "HSE06": 1.23, "DD-PBE0": 1.24, "HISS": 1.23, "HSE06, relaxed": 1.24}, "prefactor_from_r²SCAN's_lowest_site_THz": {"100 °C": 40.0, "200 °C": 46.0, "300 °C": 51.0, "400 °C": 56.0}, "share_of_the_network's_resistance_in_r²SCAN": {"100 °C": "17%", "400 °C": "8%"}}, {"step": "the proton moves to another O", "top": "a saddle", "sites": ["In3", "In4"], "H_moves_Å": 3.3, "film's_change": {"furthest_move": "O by 0.89 Å", "move_over_0.5_Å": "3 O and 2 In", "bonds_broken": "3 In–O", "bonds_made": "4 In–O"}, "hydrogen": [{"nearest_O_Å": 1.135, "next_O_Å": 1.28, "between_those_O_Å": 2.4, "nearest_O's_metals": "In at 2.10 Å (6 O), In at 2.14 Å (5 O), In at 2.21 Å (6 O)", "Bader_charge_e": 0.59}], "atoms_within_3.5_Å_of_the_moving_H_xyz": "H 0.00 0.00 0.00; O 0.66 -0.93 -0.01; O -0.48 1.19 -0.07; In 1.85 0.52 0.94; In -2.24 0.19 0.32; In 0.37 -0.97 -2.13; O -1.76 -1.95 0.27; In 0.28 -3.07 0.36; O -1.77 -0.75 -2.44; O 0.86 0.85 -2.92; O 0.98 1.99 2.37; O 2.40 2.18 -0.26; In -0.32 3.05 1.13; O 2.91 -0.51 -1.48; O -0.73 -0.95 3.12", "imaginary_wavenumber_cm⁻¹": 649, "over_the_lowest_site_eV": {"r²SCAN": 1.36, "HSE06": 1.34, "DD-PBE0": 1.35, "HISS": 1.4, "HSE06, relaxed": 1.34}, "prefactor_from_r²SCAN's_lowest_site_THz": {"100 °C": 31.0, "200 °C": 18.0, "300 °C": 12.0, "400 °C": 9.9}, "share_of_the_network's_resistance_in_r²SCAN": {"100 °C": "8%", "400 °C": "11%"}}, {"step": "the proton moves to another O", "top": "a saddle", "sites": ["In3", "In2Hf"], "H_moves_Å": 1.56, "film's_change": {"furthest_move": "O by 0.72 Å", "move_over_0.5_Å": "2 O", "bonds_broken": "2 In–O", "bonds_made": "2 In–O"}, "hydrogen": [{"nearest_O_Å": 1.236, "next_O_Å": 1.25, "between_those_O_Å": 2.48, "nearest_O's_metals": "In at 2.19 Å (5 O), In at 2.20 Å (6 O), In at 2.28 Å (6 O)", "Bader_charge_e": 0.6}], "atoms_within_3.5_Å_of_the_moving_H_xyz": "H 0.00 0.00 0.00; O -1.21 0.20 0.18; O 1.18 -0.21 -0.35; In -0.64 2.30 -0.16; In 1.22 -1.81 1.06; In -1.83 -1.57 -1.11; O 1.09 -0.27 2.41; O -0.49 -2.68 0.10; O -0.74 -0.48 -2.64; Hf 1.38 -0.24 -2.46; O 1.29 2.50 0.59; O 0.45 1.75 -2.28; In -2.36 0.41 2.03; O -0.94 2.07 2.24; In 2.91 1.32 0.08; In 1.21 1.78 2.74", "imaginary_wavenumber_cm⁻¹": 1089, "over_the_lowest_site_eV": {"r²SCAN": 1.37, "HSE06": 1.45, "DD-PBE0": 1.45, "HISS": 1.61, "HSE06, relaxed": 1.44}, "prefactor_from_r²SCAN's_lowest_site_THz": {"100 °C": 2900.0, "200 °C": 1100.0, "300 °C": 590.0, "400 °C": 410.0}, "share_of_the_network's_resistance_in_r²SCAN": {"100 °C": "0%", "400 °C": "0%"}, "sets_the_barrier_in": ["r²SCAN", "HSE06, relaxed"]}], "long-range_barrier_eV": {"r²SCAN": 1.37, "HSE06": 1.44, "DD-PBE0": 1.44, "HISS": 1.55, "HSE06, relaxed": 1.44}, "its_range_across_methods": {"eV": 0.18, "percent_of_their_mean": 12}, "that_barrier_plus_the_lowest_site's_formation_energy_eV": {"r²SCAN": 0.12, "HSE06": 0.3, "DD-PBE0": 0.59, "HISS": 0.7, "HSE06, relaxed": 0.34}, "that_level_with_the_lower_of_H⁻_and_a_hydroxyl_beside_two_trapped_electrons_eV": {"r²SCAN": 0.82, "HSE06": 0.67, "DD-PBE0": 0.38, "HISS": 0.4, "HSE06, relaxed": 0.59}, "methods_agree_on_that_one's_sign": true, "diffusivity": {"100 °C": {"log10_of_D_in_cm²/s": {"r²SCAN": -18.1, "HSE06": -18.5, "DD-PBE0": -18.5, "HISS": -20.0, "HSE06, relaxed": -18.5}, "range_in_decades": 1.8, "log10_of_D_at_the_edge": "the same", "proton's_over_deuteron's_in_r²SCAN": 4.9}, "200 °C": {"log10_of_D_in_cm²/s": {"r²SCAN": -14.6, "HSE06": -14.9, "DD-PBE0": -14.9, "HISS": -16.0, "HSE06, relaxed": -14.9}, "range_in_decades": 1.4, "log10_of_D_at_the_edge": "the same", "proton's_over_deuteron's_in_r²SCAN": 3.1}, "300 °C": {"log10_of_D_in_cm²/s": {"r²SCAN": -12.3, "HSE06": -12.5, "DD-PBE0": -12.5, "HISS": -13.4, "HSE06, relaxed": -12.6}, "range_in_decades": 1.1, "log10_of_D_at_the_edge": "the same", "proton's_over_deuteron's_in_r²SCAN": 2.4}, "400 °C": {"log10_of_D_in_cm²/s": {"r²SCAN": -10.6, "HSE06": -10.8, "DD-PBE0": -10.8, "HISS": -11.5, "HSE06, relaxed": -10.9}, "range_in_decades": 0.9, "log10_of_D_at_the_edge": "the same", "proton's_over_deuteron's_in_r²SCAN": 2.0}}, "Arrhenius_fit_of_D": {"activation_energy_eV": {"r²SCAN": 1.25, "HSE06": 1.27, "DD-PBE0": 1.28, "HISS": 1.4, "HSE06, relaxed": 1.27}, "log10_of_D0_in_cm²/s": {"r²SCAN": -1.3, "HSE06": -1.3, "DD-PBE0": -1.3, "HISS": -1.0, "HSE06, relaxed": -1.3}}, "notes": ["The defect was undone at 45 minima of charge +1, and the film gained under 0.05 eV at each."], "run_times": ["rough r²SCAN relaxations of a search, in our DFT code, 51 runs (155 atoms): 47 to 390 s each on 4 vCPUs (AMD EPYC, Intel Xeon).", "rough r²SCAN searches for saddles, from guesses or nudged elastic bands, with their descents, in our DFT code, 358 runs (156 atoms): 91 to 4,893 s each on 4 vCPUs (AMD EPYC, Intel Xeon).", "rough r²SCAN nudged elastic bands with twice the images, and their saddles and descents, in our DFT code (156 atoms): 868 s on 8 vCPUs (Intel Xeon).", "r²SCAN relaxation and single point, in our DFT code (156 atoms): 292 s on 8 vCPUs (AMD EPYC).", "single points in HSE06, DD-PBE0, HISS, with the search for lower states, in our DFT code, 8 runs (156 atoms): 43 to 71 s each on one H100.", "HSE06 relaxation and single point, in our DFT code (156 atoms): 26 s on one H100.", "the whole cell's rough r²SCAN force constants, by finite differences, in our DFT code, 8 runs (156 atoms): 123 to 151 s each on one H100.", "r²SCAN saddle search and single point, in our DFT code, 7 runs (156 atoms): 282 to 897 s each on 8 vCPUs (AMD EPYC, Intel Xeon).", "HSE06 saddle search and single point, in our DFT code, 7 runs (156 atoms): 32 to 42 s each on one H100.", "the molecule H₂ in each method, in our DFT code (2 atoms): 69 s on one H200."]}